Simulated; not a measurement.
{"series": "Ru through openings in monolayer h-BN", "what_changes": "the opening", "about": "These values are gathered from the members' own records, and the series may have further members that aren't given here. A pair of members is compared in the methods that have both. The methods disagree on it if two put it in opposite orders, each by more than any stated margin, and it's otherwise too close to tell if one is within that margin. Signs are counted likewise. A percentage is null where the mean size is within the margin. Agreement between methods doesn't show that they're right.", "quantities": [{"quantity": "the barrier for one neutral atom to pass through, from where it lands on the upper face (0 where it falls into the opening; a low one can hide a deep trap, as it leaves out the energy to get away), in eV", "methods_and_checks": ["Plane-wave PAW DFT in our DFT code, on a neutral, free-standing sheet. r²SCAN+rVV10 (in TaS₂ and NbS₂, rev-vdW-DF2) relaxed the minima and paths, which the learned potential PET-MAD-S 1.6 proposed, and the other functionals are single points at its structures. The barriers are unchecked, as we found no measured one for a metal's passage through a known opening. Against related measurements, mostly on supported sheets or bulk crystals, r²SCAN+rVV10 missed two of our marks. Taking a top under the free atom's energy plus 0.3 eV as passable, it gave 4 of 5 reported outcomes (3 of them inferred with DFT's help), but not the only one that was blocked, Au at bilayer silica. For K on graphene it gave a binding 46% (0.46 eV) stronger, and a height just over 7% lower, than those on graphite, against marks of 25% and 7%. It met our marks on 6 bond lengths in graphene's holes (1.2% off on average; 4 are EXAFS fits of N-doped carbon powders) and on adatoms' sites and magnetism (5 of 6 right, but not Co's site). The search can miss a lower path or minimum. A second one, with other random starts and twice the effort, moved 5 of 58 random cases' barriers by over 0.1 eV: one down by 0.4 eV (53%), and four up by 8 to 14%. Another learned potential led DFT to a barrier over 0.1 eV lower in 2 of 27 (by 4 to 5%), and to such a deeper minimum in 1 of 28 (by 7% of its binding). Cells about twice as large moved 10 barriers by 0.05 eV on average (1.5% of their mean, but 45% of the smallest), and their binding energies by up to 7%, though the cases that depend most on the k-mesh weren't among them. In 4 cases VASP, on the same structures, differed by up to 0.02 eV in the barrier (at most 8%) and up to 0.13 eV in the binding energy (29% of that one)."], "members": [{"member": "a 21.8° tilt boundary of pentagons and heptagons, with B–B bonds", "note": "In r²SCAN+rVV10 the cell's moment is 2 μB at the upper landing and 0 at the top, so the barrier assumes that the spin changes freely on the way.", "r²SCAN+rVV10": 2.55, "HSE06+rVV10": 2.74, "rev-vdW-DF2": 2.16, "RPBE": 2.44}, {"member": "a 21.8° tilt boundary of pentagons and heptagons, with N–N bonds", "note": "The highest hop stays outside the sheet, on one face, so the crossing itself is easier than the barrier.", "r²SCAN+rVV10": 1.02, "HSE06+rVV10": 1.35, "rev-vdW-DF2": 0.96, "RPBE": 0.94}, {"member": "no defect", "note": "The top is a crossing of two electronic states, and not a smooth saddle. Other functionals would put that crossing elsewhere, so their single points there are probably too low.", "r²SCAN+rVV10": 5.51, "HSE06+rVV10": 6.03, "rev-vdW-DF2": 4.95, "RPBE": 4.82}, {"member": "a single B vacancy", "note": "In r²SCAN+rVV10 the opening holds the atom 7.9 eV more tightly than the perfect sheet does, so getting away costs more than passing.", "r²SCAN+rVV10": 2.02, "HSE06+rVV10": 2.15, "rev-vdW-DF2": 2.0, "RPBE": 2.18}, {"member": "a single B vacancy whose 3 rim atoms are replaced by O", "note": "In r²SCAN+rVV10 the cell's moment is 2 μB at the upper landing and 0 at the top, so the barrier assumes that the spin changes freely on the way.", "r²SCAN+rVV10": 2.34, "HSE06+rVV10": 2.46, "rev-vdW-DF2": 1.88, "RPBE": 2.13}, {"member": "a single N vacancy", "note": "In r²SCAN+rVV10 the opening holds the atom 5.3 eV more tightly than the perfect sheet does, so getting away costs more than passing.", "r²SCAN+rVV10": 3.98, "HSE06+rVV10": 4.06, "rev-vdW-DF2": 3.9, "RPBE": 4.09}, {"member": "a divacancy", "note": "In r²SCAN+rVV10 the cell's moment is 0 μB at the upper landing and 2 at the top, so the barrier assumes that the spin changes freely on the way. In r²SCAN+rVV10 the opening holds the atom 7.4 eV more tightly than the perfect sheet does, so getting away costs more than passing. At the top an electronic state lies 0.74 eV under the one that the band followed. Its energy is given, though the structure isn't that state's own saddle.", "r²SCAN+rVV10": 0.98, "HSE06+rVV10": 0.96, "rev-vdW-DF2": 1.21, "RPBE": 1.17}, {"member": "a four-atom hole (one B and its three neighbours)", "note": "From above the atom relaxes as far as it does from below, so no barrier was found on the way in. What holds it back is the depth of its minimum. In r²SCAN+rVV10 the opening holds the atom 3.5 eV more tightly than the perfect sheet does, so getting away costs more than passing.", "r²SCAN+rVV10": 0.0}, {"member": "a four-atom hole (one N and its three neighbours)", "note": "From above the atom relaxes as far as it does from below, so no barrier was found on the way in. What holds it back is the depth of its minimum. In r²SCAN+rVV10 the opening holds the atom 7.8 eV more tightly than the perfect sheet does, so getting away costs more than passing.", "r²SCAN+rVV10": 0.0}, {"member": "a four-atom hole (one N and its three neighbours) whose 6 rim atoms are replaced by O", "note": "In r²SCAN+rVV10 the cell's moment is 2 μB at the upper landing and 4 at the top, so the barrier assumes that the spin changes freely on the way. The top is a crossing of two electronic states, and not a smooth saddle. Other functionals would put that crossing elsewhere, so their single points there are probably too low.", "r²SCAN+rVV10": 0.76, "HSE06+rVV10": 0.79, "rev-vdW-DF2": 0.93, "RPBE": 1.11}, {"member": "a four-atom hole (one N and its three neighbours) whose 6 rim atoms each carry one H", "note": "In r²SCAN+rVV10 the cell's moment is 2 μB at the upper landing and 0 at the top, so the barrier assumes that the spin changes freely on the way.", "r²SCAN+rVV10": 0.85, "HSE06+rVV10": 0.97, "rev-vdW-DF2": 0.5, "RPBE": 0.75}, {"member": "a six-atom hole (one ring)", "note": "From above the atom relaxes as far as it does from below, so no barrier was found on the way in. What holds it back is the depth of its minimum. In r²SCAN+rVV10 the opening holds the atom 5.3 eV more tightly than the perfect sheet does, so getting away costs more than passing.", "r²SCAN+rVV10": 0.0}, {"member": "a six-atom hole (one ring) whose 6 rim atoms each carry one H", "note": "A trap lies on the path, out of which the atom has to climb about 1.5 eV in r²SCAN+rVV10, more than the barrier from above. In r²SCAN+rVV10 the opening holds the atom 0.8 eV more tightly than the perfect sheet does, so getting away costs more than passing. 2 of the proposed minima didn't relax in DFT, and could be lower. At the landing from above the guest has pulled one of the sheet's atoms from its place, so the opening has changed.", "r²SCAN+rVV10": 0.38, "HSE06+rVV10": 0.43, "rev-vdW-DF2": 0.37, "RPBE": 0.36}], "agreement": {"margin": 0.1, "all methods": {"on_each_member's_sign": {"agree": 10, "disagree": 0}, "on_each_pair's_order": {"agree": 39, "disagree": 4, "too_close_to_tell": 2}}, "HSE06+rVV10 against r²SCAN+rVV10": {"on_each_member's_sign": {"agree": 10, "disagree": 0}, "on_each_pair's_order": {"agree": 42, "disagree": 0, "too_close_to_tell": 3}, "mean_difference": 0.155, "mean_absolute_difference_as_percent_of_the_mean_size": 7.8, "mean_absolute_difference_in_changes_between_members_as_percent_of_their_mean_size": 9.5}, "rev-vdW-DF2 against r²SCAN+rVV10": {"on_each_member's_sign": {"agree": 10, "disagree": 0}, "on_each_pair's_order": {"agree": 41, "disagree": 1, "too_close_to_tell": 3}, "mean_difference": -0.153, "mean_absolute_difference_as_percent_of_the_mean_size": 11.4, "mean_absolute_difference_in_changes_between_members_as_percent_of_their_mean_size": 17.5}, "RPBE against r²SCAN+rVV10": {"on_each_member's_sign": {"agree": 10, "disagree": 0}, "on_each_pair's_order": {"agree": 40, "disagree": 1, "too_close_to_tell": 4}, "mean_difference": -0.04, "mean_absolute_difference_as_percent_of_the_mean_size": 9.9, "mean_absolute_difference_in_changes_between_members_as_percent_of_their_mean_size": 17.3}}}, {"quantity": "the atom's binding energy in the deepest minimum that was found at the opening with the sheet's atoms in their places, from the free atom (positive where it binds), in eV", "methods_and_checks": ["Plane-wave PAW DFT in our DFT code, on a neutral, free-standing sheet. r²SCAN+rVV10 (in TaS₂ and NbS₂, rev-vdW-DF2) relaxed the minima and paths, which the learned potential PET-MAD-S 1.6 proposed, and the other functionals are single points at its structures. The barriers are unchecked, as we found no measured one for a metal's passage through a known opening. Against related measurements, mostly on supported sheets or bulk crystals, r²SCAN+rVV10 missed two of our marks. Taking a top under the free atom's energy plus 0.3 eV as passable, it gave 4 of 5 reported outcomes (3 of them inferred with DFT's help), but not the only one that was blocked, Au at bilayer silica. For K on graphene it gave a binding 46% (0.46 eV) stronger, and a height just over 7% lower, than those on graphite, against marks of 25% and 7%. It met our marks on 6 bond lengths in graphene's holes (1.2% off on average; 4 are EXAFS fits of N-doped carbon powders) and on adatoms' sites and magnetism (5 of 6 right, but not Co's site). The search can miss a lower path or minimum. A second one, with other random starts and twice the effort, moved 5 of 58 random cases' barriers by over 0.1 eV: one down by 0.4 eV (53%), and four up by 8 to 14%. Another learned potential led DFT to a barrier over 0.1 eV lower in 2 of 27 (by 4 to 5%), and to such a deeper minimum in 1 of 28 (by 7% of its binding). Cells about twice as large moved 10 barriers by 0.05 eV on average (1.5% of their mean, but 45% of the smallest), and their binding energies by up to 7%, though the cases that depend most on the k-mesh weren't among them. In 4 cases VASP, on the same structures, differed by up to 0.02 eV in the barrier (at most 8%) and up to 0.13 eV in the binding energy (29% of that one)."], "members": [{"member": "a 21.8° tilt boundary of pentagons and heptagons, with B–B bonds", "r²SCAN+rVV10": 1.9, "HSE06+rVV10": 1.58, "rev-vdW-DF2": 2.23, "RPBE": 1.69}, {"member": "a 21.8° tilt boundary of pentagons and heptagons, with N–N bonds", "r²SCAN+rVV10": 1.89, "HSE06+rVV10": 1.45, "rev-vdW-DF2": 2.2, "RPBE": 1.72}, {"member": "no defect", "note": "The top is a crossing of two electronic states, and not a smooth saddle. Other functionals would put that crossing elsewhere, so their single points there are probably too low.", "r²SCAN+rVV10": 0.89, "HSE06+rVV10": 0.8, "rev-vdW-DF2": 1.15, "RPBE": 0.34}, {"member": "a single B vacancy", "r²SCAN+rVV10": 8.83, "HSE06+rVV10": 8.88, "rev-vdW-DF2": 9.39, "RPBE": 8.38}, {"member": "a single B vacancy whose 3 rim atoms are replaced by O", "r²SCAN+rVV10": 0.7, "HSE06+rVV10": 0.57, "rev-vdW-DF2": 0.92, "RPBE": 0.16}, {"member": "a single N vacancy", "r²SCAN+rVV10": 6.19, "HSE06+rVV10": 5.98, "rev-vdW-DF2": 6.46, "RPBE": 5.56}, {"member": "a divacancy", "note": "At the top an electronic state lies 0.74 eV under the one that the band followed. Its energy is given, though the structure isn't that state's own saddle.", "r²SCAN+rVV10": 8.28, "HSE06+rVV10": 8.15, "rev-vdW-DF2": 8.69, "RPBE": 7.56}, {"member": "a four-atom hole (one B and its three neighbours)", "r²SCAN+rVV10": 4.33, "HSE06+rVV10": 4.04, "rev-vdW-DF2": 4.3, "RPBE": 3.34}, {"member": "a four-atom hole (one N and its three neighbours)", "r²SCAN+rVV10": 8.73, "HSE06+rVV10": 8.1, "rev-vdW-DF2": 7.83, "RPBE": 6.62}, {"member": "a four-atom hole (one N and its three neighbours) whose 6 rim atoms are replaced by O", "note": "The top is a crossing of two electronic states, and not a smooth saddle. Other functionals would put that crossing elsewhere, so their single points there are probably too low.", "r²SCAN+rVV10": 0.74, "HSE06+rVV10": 0.61, "rev-vdW-DF2": 0.95, "RPBE": 0.24}, {"member": "a four-atom hole (one N and its three neighbours) whose 6 rim atoms each carry one H", "note": "In r²SCAN+rVV10 a minimum with an atom of the sheet out of its place lies 0.77 eV deeper.", "r²SCAN+rVV10": 0.88, "HSE06+rVV10": 0.79, "rev-vdW-DF2": 1.16, "RPBE": 0.4}, {"member": "a six-atom hole (one ring)", "r²SCAN+rVV10": 6.18, "HSE06+rVV10": 5.8, "rev-vdW-DF2": 6.48, "RPBE": 5.79}, {"member": "a six-atom hole (one ring) whose 6 rim atoms each carry one H", "note": "In r²SCAN+rVV10 a minimum with an atom of the sheet out of its place lies 1.16 eV deeper. 2 of the proposed minima didn't relax in DFT, and could be lower. At the landing from above the guest has pulled one of the sheet's atoms from its place, so the opening has changed.", "r²SCAN+rVV10": 1.74, "HSE06+rVV10": 1.4, "rev-vdW-DF2": 2.19, "RPBE": 1.31}], "agreement": {"margin": 0.1, "all methods": {"on_each_member's_sign": {"agree": 13, "disagree": 0}, "on_each_pair's_order": {"agree": 69, "disagree": 2, "too_close_to_tell": 7}}, "HSE06+rVV10 against r²SCAN+rVV10": {"on_each_member's_sign": {"agree": 13, "disagree": 0}, "on_each_pair's_order": {"agree": 71, "disagree": 0, "too_close_to_tell": 7}, "mean_difference": -0.241, "mean_absolute_difference_as_percent_of_the_mean_size": 6.3, "mean_absolute_difference_in_changes_between_members_as_percent_of_their_mean_size": 5.6}, "rev-vdW-DF2 against r²SCAN+rVV10": {"on_each_member's_sign": {"agree": 13, "disagree": 0}, "on_each_pair's_order": {"agree": 70, "disagree": 1, "too_close_to_tell": 7}, "mean_difference": 0.205, "mean_absolute_difference_as_percent_of_the_mean_size": 8.8, "mean_absolute_difference_in_changes_between_members_as_percent_of_their_mean_size": 8.5}, "RPBE against r²SCAN+rVV10": {"on_each_member's_sign": {"agree": 13, "disagree": 0}, "on_each_pair's_order": {"agree": 71, "disagree": 1, "too_close_to_tell": 6}, "mean_difference": -0.628, "mean_absolute_difference_as_percent_of_the_mean_size": 15.9, "mean_absolute_difference_in_changes_between_members_as_percent_of_their_mean_size": 12.2}}}]}